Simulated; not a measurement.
{"formula": "Sc5AlSn3", "space_group": "P6_3/mcm", "property": "orbital make-up of the electronic states", "method": {"name": "r²SCAN, with Löwdin's projections of the states", "program": "our DFT code", "known_error": "In our tests on 61 crystals, our DFT code and VASP agreed within 0.05 eV on a centre and 1 point on a share nine times in ten, but another choice of orbitals often changes a share by 10 to 60% of itself, and typically moves a centre by 0.1 eV, or by 0.3 for an early metal's d and 0.7 for a metal's p."}, "notes": ["Our DFT code projects the states on free atoms' orbitals, made orthogonal by Löwdin's method, and our own script averages over energy, so counts and shares are approximate.", "A shell's centre is the mean energy of the middle 80% of its filled states, over all its element's atoms, and its marks are the means around their 10% and 90% points. Its count includes its share of the bonds, so a formally empty shell has one too.", "Energies are from the Fermi level, and states are counted down to −17 eV. A shell may have gaps between its marks, so its centre is a mean and needn't be a level. Weight in a distant band can pull a mark far out, and the centre too.", "Densities of states are of both spins, and are converged to about 5%, except beside narrow peaks and in dips. Those at the Fermi level are averaged over about 0.1 eV, so beside a steep edge they take in its tail.", "The rest of the states lies in shells that aren't named, such as most elements' outer s, or in no orbital, as between the atoms. Most metals' empty p shells aren't projected on, so their neighbours' counts and shares take in part of that weight.", "The d shell of Sc is wide enough to take in part of the neighbours' states, so its weight in the filled states and at the Fermi level can be too high.", "These states are calculated without spin–orbit coupling, which would split Sn 5p."], "caution": "The crystal's structure or ground state is in some doubt; see the notes after the results.", "structure": {"cell": {"a": 8.675, "c": 6.093}, "sites": [["Sc", "4d", "1/3", "2/3", 0], ["Sc", "6g", 0.2696, 0, 0.25], ["Al", "2b", 0, 0, 0], ["Sn", "6g", 0.6176, 0, 0.25]], "relaxed_in": "r²SCAN", "starting_structure": "a calculated one from the Open Quantum Materials Database"}, "values": {"filled_shells": {"Sc 3d": {"electrons_per_atom": 1.9, "centre_eV": -1.55, "lower_mark_eV": -4.9, "upper_mark_eV": -0.2}, "Al 3p": {"electrons_per_atom": 2.2, "centre_eV": -2.62, "lower_mark_eV": -6.7, "upper_mark_eV": -0.4}, "Sn 5s": {"electrons_per_atom": 1.4, "centre_eV": -7.68, "lower_mark_eV": -8.8, "upper_mark_eV": -4.9}, "Sn 5p": {"electrons_per_atom": 3.2, "centre_eV": -2.46, "lower_mark_eV": -4.5, "upper_mark_eV": -1.0}}, "states_at_the_fermi_level_per_eV_per_atom": 0.86, "mean_states_per_eV_per_atom_in_ranges_from_the_fermi_level": {"−1.5 to 0 eV": 0.59, "−0.3 to 0 eV": 0.79, "0 to 0.3 eV": 0.93, "0 to 1.5 eV": 0.73}, "shares_at_the_fermi_level_percent": {"Sc 3d": 76, "Sn 5p": 9, "Al 3p": 8, "Sn 5s": 1, "the rest": 6}, "states_at_the_fermi_level_per_eV_per_atom_of_its_element": {"Sc 3d": 1.17, "Al 3p": 0.65, "Sn 5s": 0.018, "Sn 5p": 0.23}}, "ground_state": {"method": "r²SCAN", "program": "our DFT code", "energy_above_hull_meV_per_atom": 52, "magnetic_order": "antiferromagnetic", "kind_of_order_is_decided_in_this_method": false}, "notes_on_the_results": {"notes": ["Within 1.5 eV of the Fermi level the density of states, per eV and atom and averaged over about 0.1 eV, is highest (0.99) at +0.50 eV. Within 1.5 eV of the Fermi level it is lowest (0.30) at −0.65 eV.", "The remaining notes are on the crystal's structure and ground state.", "The magnetic order is undecided, since the lowest states are too close to rank with confidence. DFT often gives a metal weak moments that the real one lacks, so this one's may not be real."]}, "run_times": {"this_property": ["Our DFT code, r²SCAN single point with density of states (18 atoms, 150 k-points, 891-point k-mesh for the density of states, spin-polarised): 2.3 min on 16 vCPUs (AMD EPYC)."]}}